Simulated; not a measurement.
{"formula": "In(NO3)3", "space_group": "Cc", "property": "point defect", "of": {"defect": "interstitial Li"}, "method": {"name": "r²SCAN supercell at one k-point, searched from several starting structures in PBEsol, corrected for its size, and set against HSE06's band edges", "program": "VASP 6.6.1, with our DFT code for the band edges and the permittivity, and pydefect 0.10.1 for the correction"}, "notes": ["Charges from +1 to −1 were calculated, in a supercell of 104 atoms whose images lie 11.7 Å apart. There, at one mean-value k-point, away from Γ, VASP relaxed six defect structures with PBEsol, and then, with r²SCAN, the best at each charge that the defect held. A relaxation stops, often at its first step in the second functional, once it is predicted to gain under 4 meV more in the first or 8 meV in the second, and that gain is counted. One that runs out of steps may have up to 50 meV left. The size correction (after Kumagai and Oba) uses a static permittivity of 4.3 to 5.6 by axis.", "Only its likeliest places were calculated, so a lower one may have been missed. Only the nearest neighbours are listed, so longer bonds may be left out.", "The remaining notes are on the crystal's structure and ground state.", "The gap in r²SCAN is typically 20 to 30% too narrow, by our tests."], "caution": "Some of these results are doubtful; see the notes after them.", "values": {"stable_charges": null, "transition_levels": null, "formation_energy_with_fermi_level_at_valence_band_top_eV": null, "formation_energy_with_fermi_level_in_mid_gap_eV": null}, "structure": {"cell": {"a": 13.713, "b": 7.641, "c": 8.842, "beta": 122.23}, "sites": [["In", "4a", 0, 0.2292, 0], ["N", "4a", 0.0294, 0.4918, 0.7616], ["N", "4a", 0.2309, 0.162, 0.1845], ["N", "4a", 0.4321, 0.4388, 0.6996], ["O", "4a", 0.0424, 0.3321, 0.8116], ["O", "4a", 0.0559, 0.3864, 0.3635], ["O", "4a", 0.1615, 0.0593, 0.0649], ["O", "4a", 0.1908, 0.2958, 0.2156], ["O", "4a", 0.3361, 0.1312, 0.2678], ["O", "4a", 0.3648, 0.3312, 0.5858], ["O", "4a", 0.4074, 0.5103, 0.8023], ["O", "4a", 0.4879, 0.0118, 0.5952], ["O", "4a", 0.5246, 0.4723, 0.7075]], "relaxed_in": "r²SCAN", "starting_structure": "a calculated one from the Alexandria database"}, "ground_state": {"method": "r²SCAN", "program": "our DFT code", "energy_above_hull_meV_per_atom": 0, "magnetic_order": "none"}, "notes_on_the_results": {"notes": ["The band edges are HSE06's, by our DFT code, 5.3 eV apart. Aligned by the mean electrostatic potential, HSE06's valence-band top lies 0.97 eV below r²SCAN's, and its conduction-band bottom 0.54 eV above r²SCAN's, whose gap is 3.79 eV with the supercell's settings. Unless it is said below, a deep level stays put while those edges move, so its depth changes by that edge's shift.", "The defect's levels aren't settled, since at a charge of −1 the whole cell rearranged. Started from the same rearrangement, the perfect supercell gains nothing that matters in PBEsol, so the rearrangement is the defect's own, and reaches too far for this cell.", "The study goes on without counting those runs of the defect, so none of the numbers below is settled. That leaves no calculated state at a charge of −1, though one there may be stable. It may lie far lower, so any formation energy below may be far too high, and any charge beyond those that were calculated is a guess. As the Fermi level rises through the gap, the defect's charge goes from +1 to 0. (+1/0) lies 4.09 eV above the valence-band top and 1.21 eV below the conduction-band bottom. A missing state could only deepen the donor level.", "At a charge of +1, it has 4 O at 1.96 to 2.14 Å. At a charge of 0, with one unpaired electron and 54% of the atoms' spin on one In, it has 4 O at 1.91 to 2.01 Å.", "Formation energy, not settled: 1.22 eV with the Fermi level in mid-gap (−1.43 eV at the valence-band top and 2.66 eV at the conduction-band bottom), with a chemical potential, counted from the element at 0 K, of −4.39 eV for Li, in equilibrium with solid In₂O₃ from the Materials Project and solid LiNO₃ from the Materials Project. By these energies the crystal can't form from N₂ and O₂ at 1000 K and 1 bar (−1.03 eV for N and −1.10 eV for O), so the growth that needs the least of those gases is taken, whether or not it is the best. Where the energy is below zero, the defect would form until it had moved the Fermi level.", "At a charge of 0 the defect can capture a hole from the valence-band top, which frees 4.09 eV. Its luminescence isn't settled, since its levels aren't, so these numbers are only for information. The atoms then move, by 5.6 amu^½ Å in mass-weighted distance, and give 1.60 eV to phonons, so the emission peaks at 2.49 eV. Of that relaxation, 0.31 eV is the correction for the cell's size, mostly for the ions' polarisation beyond it. The motion and its forces are only those within the cell. By the forces that set off that motion, the phonons' mean energy is 63 meV, and so the Huang–Rhys factor is 25. That makes the band 0.75 eV wide at half its height in the cold, and 0.82 eV at 300 K. The two states' parabolas cross 0.97 eV up, which is the classical barrier to capture without light. Any error in HSE06's gap passes into these energies.", "At a charge of −1 at least one starting structure didn't settle, or rearranged the whole cell, and is left out.", "These further numbers aren't settled. A state at a charge of −1 isn't counted, since the whole cell rearranged. If it is counted, then by r²SCAN's own states, at +1, 0 and −1, (+1/−1) lies 1.59 eV below the conduction-band bottom.", "The remaining notes are on the crystal's structure and ground state.", "The crystal's relaxation moved far from the starting structure."], "on_the_method": {"known_error": "This sort of defect wasn't checked systematically, but donors' levels deeper than 0.1 eV were 0.4 eV from measured ones on average, and anion vacancies' 0.6 eV; formation energies were 0.5 eV off for Schottky and Frenkel pairs, nearly all in halides, and a like calculation of neutral oxygen vacancies was 0.8 eV off."}}, "run_times": {"this_property": ["Our DFT code, r²SCAN single point (26 atoms, 3×3×3 k-mesh): 17 s on 4 vCPUs (AMD EPYC).", "Our DFT code, HSE06 single point with band energies (26 atoms, 16 k-points, bands at 1 k-point): 93 s on 16 vCPUs (AMD EPYC).", "Our DFT code, r²SCAN single point with band energies (26 atoms, 60 k-points, bands at 4 k-points): 12 s on 16 vCPUs (AMD EPYC).", "Our DFT code, r²SCAN DFPT Γ-point phonons, permittivity and Born charges with their ground state (26 atoms, 3×3×3 k-mesh, further k-points of its own for the field's response): 82 s on 16 vCPUs (AMD EPYC).", "pydefect, finite-size charge corrections, 9 runs: 2 to 4 s each on 4 vCPUs, summing to 22 s.", "Its runs, timed or not, include those on the perfect crystal, and any on an element, but not those behind its hull of competing phases."]}}